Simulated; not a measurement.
{"formula": "CsGdZnTe3", "space_group": "Cmcm", "property": "effective masses", "method": {"name": "r²SCAN+rVV10 without spin–orbit coupling or phonons, as the bare bands' conductivity masses, averaged over each edge's carriers at 300 K", "program": "The DFT code and BoltzTraP2 26.3.1", "known_error": "We have no test on magnets, whose masses depend strongly on the functional."}, "notes": ["A carrier's mass is the harmonic mean over directions.", "The distance to the next band is the least at one k-point, among the states within 0.1 eV of the edge.", "Spin–orbit coupling on its heavy atoms can change the masses markedly.", "The moments are held in their order, which a real crystal may have lost at 300 K. Another order, even of nearly the same energy, can halve or double a heavy mass.", "The remaining notes are on the crystal's structure and ground state.", "The gap in r²SCAN+rVV10 is typically 20 to 30% too narrow, by our tests.", "With spin–orbit coupling a gap in r²SCAN+rVV10 is usually too narrow, so it needn't be nearer the real one than the gap without.", "r²SCAN+rVV10 can choose the wrong magnetic order, or give one to a crystal that really has none."], "caution": "Some of these results are doubtful; see the notes after them.", "values": {"electron_mass_mₑ": 2.5, "electron_masses_by_direction_mₑ": {"along a": 1.2, "along c": 3.2, "along b": 27}, "electron_density_of_states_mass_mₑ": 3.0, "effective_density_of_conduction_states_at_300_K_per_cm3": 1.3e+20, "distance_to_the_next_conduction_band_of_its_spin_eV": 0.0, "hole_mass_mₑ": 0.51, "hole_masses_by_direction_mₑ": {"along a": 0.21, "along c": 1.7, "along b": 2.5}, "hole_density_of_states_mass_mₑ": 0.86, "effective_density_of_valence_states_at_300_K_per_cm3": 2e+19, "distance_to_the_next_valence_band_of_its_spin_eV": 0.09}, "structure": {"cell": {"a": 4.413, "b": 16.711, "c": 11.714}, "sites": [["Cs", "4c", 0, 0.2563, 0.25], ["Gd", "4a", 0, 0, 0], ["Zn", "4c", 0, 0.5403, 0.25], ["Te", "4c", 0, 0.9419, 0.25], ["Te", "8f", 0, 0.376, 0.5592]], "relaxed_in": "r²SCAN+rVV10", "starting_structure": "a measured one from the Crystallography Open Database"}, "ground_state": {"method": "r²SCAN+rVV10", "program": "dft", "energy_above_hull_meV_per_atom": 0, "magnetic_order": "antiferromagnetic"}, "notes_on_the_results": {"notes": ["HSE06 puts a band edge in another valley, so the masses may differ from these.", "The magnetic cell is twice as large as the crystal's primitive cell. That folds the bands, so the next band can be the same one, brought from another wavevector.", "The remaining notes are on the crystal's structure and ground state.", "The ground state's band edges weren't searched for again with spin–orbit coupling, so its gap with that may be too wide."]}, "run_times": {"this_property": ["r²SCAN+rVV10 single point with band energies, 6 runs (24 atoms, 72 k-points, spin-polarised): from 52 s (bands at 24 k-points) to 9.9 min (bands at 320 k-points) on 16 vCPUs, summing to 25 min.", "BoltzTraP2, band interpolation and Boltzmann transport (24 atoms, 42 bands, 671 irreducible k-points): 23 s on 4 vCPUs (AMD EPYC).", "Together these used 6.8 vCPU-hours."]}}